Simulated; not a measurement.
{"formula": "KMg(NH)(NH2)", "space_group": "Pnma", "property": "electronic permittivity and Born charges", "method": {"name": "HSE06 perturbation theory, with the ions held, on the structure from r²SCAN", "program": "dft", "known_error": "In our tests of HSE06 on 19 crystals without moments, the electronic permittivity was typically 2% from the measured one, and at worst 35% too low, but no tested crystal was molecular or hydrogen-bonded."}, "notes": ["The indices and the reflectance, at normal incidence, hold well below the gap and above the vibrations, and the polarisability is by Clausius and Mossotti's relation. A single permittivity is a mean over directions, and the single index and the reflectance follow from the mean electronic permittivity. The principal indices are listed lowest first, and the birefringence is their spread.", "Tensors have x along a and y in the plane of a and b, and a Born tensor is that of the atom at its site's listed position, with a row for each direction of the field. An element's sites are numbered in the structure's order.", "The structure's stability wasn't tested in HSE06.", "The remaining notes are on the crystal's structure and ground state.", "The gap in r²SCAN is typically 20 to 30% too narrow, by our tests."], "values": {"electronic_permittivity": 2.76, "refractive_index": 1.66, "principal_refractive_indices": [1.644, 1.662, 1.681], "birefringence": 0.037, "reflectance_below_the_gap": 0.062, "electronic_polarisability_Å3_per_formula_unit": 7.44, "electronic_permittivity_tensor": [[2.7, 0, 0], [0, 2.76, 0], [0, 0, 2.83]], "born_charges_e": [{"site": "K", "mean": 1.11, "tensor": [[1.17, 0, -0.18], [0, 1.07, 0], [-0.17, 0, 1.08]]}, {"site": "Mg", "mean": 1.63, "tensor": [[1.46, 0, 0.08], [0, 1.77, 0], [0.03, 0, 1.66]]}, {"site": "N1", "mean": -1.27, "tensor": [[-1.4, 0, 0.25], [0, -1.0, 0], [0.2, 0, -1.4]]}, {"site": "N2", "mean": -1.74, "tensor": [[-1.33, 0, 0.18], [0, -2.12, 0], [0.07, 0, -1.78]]}, {"site": "H1", "mean": 0.06, "tensor": [[-0.36, 0, -0.05], [0, 0.26, 0], [0.02, 0, 0.28]]}, {"site": "H2", "mean": 0.11, "tensor": [[0.23, 0.12, -0.13], [0.12, 0.01, 0.18], [-0.13, 0.19, 0.08]]}]}, "structure": {"cell": {"a": 9.433, "b": 3.649, "c": 9.788}, "sites": [["K", "4c", 0.2372, 0.25, 0.1713], ["Mg", "4c", 0.4617, 0.25, 0.896], ["N", "4c", 0.0068, 0.25, 0.8106], ["N", "4c", 0.1245, 0.25, 0.4586], ["H", "4c", 0.2328, 0.25, 0.4602], ["H", "8d", 0.0428, 0.0328, 0.8657]], "relaxed_in": "r²SCAN", "starting_structure": "a measured one, of the deuterated compound, from the Crystallography Open Database"}, "ground_state": {"method": "r²SCAN", "program": "dft", "energy_above_hull_meV_per_atom": 0, "magnetic_order": "none"}, "run_times": {"this_property": ["HSE06 single point (28 atoms, 12 k-points): 9 s on 16 vCPUs (AMD EPYC).", "HSE06 DFPT permittivity and Born charges with their ground state (28 atoms, 12 k-points, further k-points of its own for the field's response): 68 s on 16 vCPUs (AMD EPYC).", "Together these used 21 vCPU-minutes."]}}